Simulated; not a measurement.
{"formula": "Cu2Ga2Te3Se", "space_group": "C2", "property": "spontaneous polarisation and its reversal", "method": {"name": "r²SCAN+rVV10, with a search for a non-polar structure from which the Berry phase could be followed, at 0 K", "program": "The DFT code, with our own scripts for that search", "known_error": "The error of these figures isn't known, since our tests against measurement counted no such run."}, "notes": ["Of six far references that were found, DFT was given only the two that a learned potential, PET-OMat, chose after relaxing each itself. No value here is the potential's.", "The search can miss a real ferroelectric, as in our tests it did NaNO₂, which reverses by turning its groups.", "The values leave out spin–orbit coupling.", "The remaining notes are on the crystal's structure and ground state.", "r²SCAN+rVV10 puts Cu's and Ag's filled d levels too high, so such a compound's gap is typically 0.6 to 1.1 eV too narrow, and can close.", "With spin–orbit coupling a gap in r²SCAN+rVV10 is usually too narrow, so it needn't be nearer the real one than the gap without."], "caution": "Some of these results are doubtful; see the notes after them.", "values": {"spontaneous_polarisation_μC_per_cm2": null, "switching_barrier_upper_bound_meV_per_atom": null, "polar_well_depth_upper_bound_meV_per_atom": null, "ideal_switching_field_upper_bound_MV_per_cm": null}, "structure": {"cell": {"a": 13.085, "b": 5.904, "c": 5.892, "beta": 116.36}, "sites": [["Cu", "4c", 0.1189, 0, 0.8558], ["Ga", "4c", 0.1216, 0.4752, 0.3824], ["Te", "2a", 0, 0.7449, 0], ["Te", "4c", 0.2497, 0.736, 0.7633], ["Se", "2b", 0, 0.2322, 0.5]], "relaxed_in": "r²SCAN+rVV10", "starting_structure": "a calculated one from the Open Quantum Materials Database"}, "ground_state": {"method": "r²SCAN+rVV10", "program": "dft", "energy_above_hull_meV_per_atom": 12, "magnetic_order": "none"}, "notes_on_the_results": {"notes": ["This run failed a check, so its figures are only in these notes, as calculated, and aren't given as values. The non-polar structure that was found is so distant that, without a firm path to it, it says little of the polar well.", "No polarisation or barrier is given. The reference is a non-polar structure halfway to the reversed crystal, but it has no gap, or one under 0.15 eV, in r²SCAN+rVV10 (whose gaps are usually too narrow). Each atom is taken straight to a nearby place of its kind in the reversed copy, so routes on which a group turns far, and most on which layers slide, aren't tried.", "Relaxed with its symmetry held, the reference has space group C2/m, and came out 282 meV per atom above the crystal.", "With its own axes and origin, it has a = 13.529 Å, b = 4.531 Å, c = 6.334 Å and beta = 104.28°, with Cu at 4i (0.4278, 0, 0.82), Ga at 4i (0.3506, 0, 0.1589), Te at 2a (0, 0, 0), Te at 4i (0.2332, 0, 0.714) and Se at 2d (0, 0.5, 0.5).", "Another reference, in space group Immm, lies 452 meV per atom above the crystal. It gives no polarisation, since it has no gap, or one under 0.15 eV, in r²SCAN+rVV10 (whose gaps are usually too narrow).", "The search found only far references, which take a large shear, or a shift of over 1.2 Å for some atom or 0.56 Å as a root mean square. A real crystal may well not switch by so long a route."]}, "run_times": {"this_property": ["The learned potential PET-OMat, screening of polarisation-switching paths (8 atoms, 6 paths): 27 s on 4 vCPUs (Intel Xeon).", "r²SCAN+rVV10 relaxation, 5 runs (8 atoms): from 13 s (200 k-points, 6 steps) to 27 s (120 k-points, 22 steps) on 16 vCPUs (AMD EPYC), summing to 1.7 min.", "r²SCAN+rVV10 single point, 2 runs (8 atoms, 512 k-points): 9 to 12 s each on 16 vCPUs (AMD EPYC).", "Together these used 34 vCPU-minutes."]}}